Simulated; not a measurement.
{"molecule": "AlCl3(NCMe)", "what": "The cross section and rate for the ionisation of (acetonitrile)trichloroaluminium by electrons, with its polarisability, in the gas", "formula": "C2H3AlCl3N", "ligands": {"NCMe": "acetonitrile"}, "about": "Each species is calculated as one molecule in vacuum, in its lowest form found. Molecules are chosen to fill series, and some have never been made.", "series": ["The ions of MCl3(NCMe), in the gas", "The ions of Al(NCMe)X3, in the gas", "The ions of AlCl3L (L neutral), in the gas"], "method": {"structure": "The lowest form found of the neutral, a singlet, from starts that the learned potential OrbMol-v2 proposed. It was relaxed in ωB97X-D3(BJ), in PySCF.", "cross_section": "The binary-encounter-Bethe (BEB) model of Kim and Rudd (Phys. Rev. A 50, 3954), a formula with no fitted constant, on the binding and kinetic energies of Hartree–Fock orbitals from PySCF 2.15.1. Those are in def2-TZVP. The level with the largest share (95%) of the orbital that ωB97X-D3(BJ)'s ion lacks is moved to ωB97M-V's vertical ionisation energy, as is any that lies above that, and the others keep Hartree–Fock's energies, which are often too deep. The rates depend strongly on those levels, so they're rougher than the peak. It's the total over all the ions that a collision gives, but leaves out excitation followed by autoionisation. Orbitals of like energies are listed together. Atoms beyond Ne have that basis uncontracted, and SBKJC core potentials, after Huo and Kim (Chem. Phys. Lett. 319, 576). Ionisation from those cores is left out.", "on_G₀W₀'s_levels": "The same sum, on ωB97X-D3(BJ)'s orbitals in that basis, with their binding energies from PySCF's G₀W₀ (density-fitted, by analytic continuation), and with no level moved. Each estimates a band of the photoelectron spectrum, without spin–orbit coupling, though beyond about 20 eV a real band often breaks up into satellites. Levels that DFT puts deeper than 40 eV only keep DFT's energies, and are marked so. A level's make-up is Löwdin's, in the free atoms' orbitals.", "dipole_and_polarisability": "ωB97M-V without its VV10 term, in PySCF, with all electrons in x2c-TZVPPall and diffuse functions. The polarisability is the electronic part alone, from the dipole in small static fields."}, "checks_against_measurements": ["On 13 measured peak cross sections of main-group molecules (etchants, CO2 and halides of Si, Ga, Ge and Sn), BEB on Hartree–Fock's levels is off by a mean of 1.54 Å² (20.6%), and it misses the limits that were set beforehand (20% in values, 50% in their differences, and 85% of those with the right sign). Its mean signed error is -9.8%, and its largest is 3.71 Å². Its differences between related molecules are 38% off, and 10 of the 11 that are clearly not zero have the right sign. On those 13, BEB on G₀W₀'s levels is off by 22.7%, and misses the limits too. On 7 more (alcohols, oxides of nitrogen and C2H2), which are too few to judge, the two are off by 12.5% and 20.6%, or 16.1% and 19.5% with a rough value for SiMe4.", "The rates, and the cross sections away from the peak, aren't checked.", "On 240 measured photoelectron bands up to 20 eV, of 50 small closed-shell molecules with no metal (matched in order), G₀W₀ is off by a mean of 0.24 eV (1.6%) and at most 1.0 eV, which passes the limit of 3% that was set beforehand. On 58 measured first bands of closed shells, many with heavy atoms, G₀W₀ is off by a mean of 0.15 eV (1.3%) and at most 0.5 eV, which passes the limit of 3% that was set beforehand. Radicals' aren't checked.", "On 16 measured polarisabilities (of hydrides, halides, three metallocenes and OsO4), ωB97M-V is off by a mean of 0.31 Å³ (3.6%), which passes the limit of 6% that was set beforehand, as do its trends. It had no case like this one, so this counts as unchecked."], "vertical_ionisation_energy_eV": {"ωB97M-V": 10.57, "PBE0-D3(BJ)": 10.08, "r²SCAN-D4": 9.81, "B2GP-PLYP-D3(BJ)": 10.47, "CCSD(T)": 10.8}, "Hartree–Fock_orbitals_[binding_eV,kinetic_eV,electrons]": [[11.4, 24.0, 2, "moved to the ionisation energy"], [11.8, 23.4, 4], [12.2, 22.7, 6], [13.4, 22.6, 4], [15.0, 21.5, 2], [15.5, 37.0, 4], [18.9, 27.4, 4], [19.7, 40.5, 2], [21.6, 44.9, 2], [28.6, 14.3, 6], [30.2, 38.5, 2], [36.2, 61.1, 2], [309.2, 435.8, 4], [426.2, 601.9, 2]], "BEB_cross_section_Å²": {"12 eV": 0.238, "15 eV": 2.35, "20 eV": 6.44, "30 eV": 12.1, "50 eV": 16.8, "70 eV": 17.6, "100 eV": 17.0, "200 eV": 13.2, "500 eV": 7.64, "1000 eV": 4.6}, "its_peak": {"eV": 71, "Å²": 17.6}, "BEB_rate_coefficient_for_Maxwellian_electrons_m³_per_s": {"kT = 2 eV": {"value": 3.2e-16, "with_the_methods'_highest_and_lowest_ionisation_energies": [3e-16, 3.8e-16]}, "kT = 3 eV": {"value": 3.1e-15, "with_the_methods'_highest_and_lowest_ionisation_energies": [3e-15, 3.4e-15]}, "kT = 5 eV": {"value": 2.2e-14, "with_the_methods'_highest_and_lowest_ionisation_energies": [2.2e-14, 2.3e-14]}, "kT = 10 eV": {"value": 1.2e-13, "with_the_methods'_highest_and_lowest_ionisation_energies": [1.2e-13, 1.2e-13]}}, "on_G₀W₀'s_levels": {"G₀W₀_levels_[binding_eV,kinetic_eV,electrons,make-up]": [[10.8, 24.3, 2, "100% Cl 3p"], [11.2, 23.6, 4, "98% Cl 3p"], [11.6, 23.0, 6, "95% Cl 3p"], [12.8, 22.5, 4, "87% Cl 3p"], [14.1, 22.3, 2, "73% Cl 3p"], [15.0, 38.4, 4, "49% N 2p, 34% C 2p"], [17.9, 28.3, 4, "62% C 2p, 24% H 1s"], [18.0, 41.2, 2, "35% N 2p, 33% C 2p"], [19.6, 43.8, 2, "28% C 2p, 25% N 2p"], [24.2, 14.4, 6, "85% Cl 3s"], [26.9, 39.8, 2, "48% C 2s, 25% C 2p"], [31.3, 62.1, 2, "43% N 2s, 28% C 2s"], [283.0, 435.3, 4, "99% C 1s", "DFT's"], [394.7, 601.2, 2, "99% N 1s", "DFT's"]], "BEB_cross_section_Å²": {"12 eV": 0.466, "15 eV": 3.01, "20 eV": 7.53, "30 eV": 13.8, "50 eV": 18.7, "70 eV": 19.4, "100 eV": 18.6, "200 eV": 14.4, "500 eV": 8.24, "1000 eV": 4.94}, "its_peak": {"eV": 69, "Å²": 19.4}, "BEB_rate_coefficient_for_Maxwellian_electrons_m³_per_s": {"kT = 2 eV": 4.1e-16, "kT = 3 eV": 3.8e-15, "kT = 5 eV": 2.6e-14, "kT = 10 eV": 1.4e-13}, "agreement": "Its first level, at 10.84 eV, is 3% above ωB97M-V's vertical ionisation energy without its spin–orbit shift. Its peak is 10% above that on Hartree–Fock's levels, and its rate at kT = 3 eV is 23% above theirs."}, "in_ωB97M-V": {"dipole_moment_D": 9.93, "mean_polarisability_Å³": 14.1}, "atoms_in_ωB97X-D3(BJ)_Å": "Al 0.000 0.000 0.000; Cl 0.087 -1.497 1.477; Cl -1.752 1.165 -0.039; Cl 1.800 1.014 -0.404; C -0.490 -2.496 -3.803; C -0.335 -1.705 -2.594; N -0.214 -1.084 -1.645; H -0.374 -3.552 -3.557; H 0.271 -2.198 -4.525; H -1.483 -2.321 -4.219", "run_times": ["ωB97X-D3(BJ) relaxations of a neutral species, with its vibrations, and its single points in four functionals and with spin–orbit coupling, and its ions at that structure, its Hartree–Fock orbitals and its dipole in small fields, in PySCF (10 atoms): 739 s on 8 vCPUs (AMD EPYC).", "ωB97X-D3(BJ) single points of a neutral and its cation, with the neutral's Hartree–Fock orbitals and G0W0 levels, in PySCF (10 atoms): 127 s on 4 vCPUs (Intel Xeon)."]}